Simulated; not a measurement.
{"formula": "CoGaRhS4", "space_group": "P4_122", "property": "electric field gradients and quadrupole couplings", "method": {"name": "r²SCAN", "program": "dft", "known_error": "In our tests on 74 crystals, none a known magnet or with a U, 83 quadrupole couplings lay typically 10% from the measured ones, but small ones can be far off, and in four salts with nearly degenerate d orbitals Fe's Mössbauer splittings were mostly 1.6 to 3 times too large."}, "notes": ["The gradients are for atoms at rest. Vzz is the tensor's principal value of largest size. A coupling is the size of eQVzz/h, for the isotope's tabulated quadrupole moment Q (Stone, IAEA, INDC(NDS)-0833, 2021). A site's number counts its element's sites in the structure's order.", "The gradients are those of the magnetic state, whose order, uneven filling of the orbitals or slight distortion can give a site a gradient or an asymmetry that the structure's symmetry forbids. Where it makes a site's atoms differ, the largest is given. An NQR line leaves out the hyperfine field of that order, which would split it.", "The remaining notes are on the crystal's structure and ground state.", "Without a U, r²SCAN can turn an insulating sulfide or selenide with moments into a metal, as r²SCAN did GaV₄S₈ in our tests, though most such metals had no gap in HSE06 either.", "r²SCAN can give a metal moments that are too large, or that the real one lacks, and can choose the wrong order."], "caution": "Some of these results are doubtful; see the notes after them.", "structure": {"cell": {"a": 6.936, "c": 9.875}, "sites": [["Co", "4a", 0, 0.2473, 0], ["Ga", "4c", 0.2501, 0.2501, 0.375], ["Rh", "4b", 0.5, 0.2457, 0], ["S", "8d", 0.0199, 0.244, 0.7645], ["S", "8d", 0.2441, 0.4721, 0.9895]], "relaxed_in": "r²SCAN", "starting_structure": "a calculated one from the Open Quantum Materials Database"}, "values": {"sites": {"Co": {"Vzz_1e21_V_per_m2": -2.52, "asymmetry": 0.42, "isotope": "59Co", "quadrupole_coupling_size_MHz": 25.6, "highest_NQR_line_MHz": 5.39}, "Ga": {"Vzz_1e21_V_per_m2": -1.08, "asymmetry": 0.95, "Vzz_axis": "at 36° to its shortest bond (to S)", "isotope": "69Ga", "quadrupole_coupling_size_MHz": 4.46, "highest_NQR_line_MHz": 2.54}, "Rh": {"Vzz_1e21_V_per_m2": -3.37, "asymmetry": 0.27}, "S1": {"Vzz_1e21_V_per_m2": 7.18, "asymmetry": 0.43, "isotope": "33S", "quadrupole_coupling_size_MHz": 12.0, "highest_NQR_line_MHz": 6.2}, "S2": {"Vzz_1e21_V_per_m2": 6.4, "asymmetry": 0.58, "isotope": "33S", "quadrupole_coupling_size_MHz": 10.7, "highest_NQR_line_MHz": 5.66}}}, "ground_state": {"method": "r²SCAN", "program": "dft", "energy_above_hull_meV_per_atom": 58, "magnetic_order": "ferromagnetic"}, "notes_on_the_results": {"notes": ["By Löwdin's projections, Ga's p orbital along the axis of Vzz holds 0.57 electrons, and the two across it 0.56 each on average. These counts move charge from anions to cations, so they compare only between sites with like neighbours, and to about 0.03 electron. In our tests an imbalance of under 0.2 electron followed the gradient poorly.", "At Co, Rh, S1 and S2, a coarser mesh of k-points may change the gradient by up to a quarter, or by 0.04 × 10²¹ V/m² where it is small.", "Where the asymmetry is near 1, Vzz's sign and axis say little."]}, "run_times": {"this_property": ["r²SCAN single point with electric field gradients, 2 runs (28 atoms, spin-polarised): 79 s (108 k-points) and 2.1 min (216 k-points) on 16 vCPUs (AMD EPYC).", "r²SCAN single point (28 atoms, 245 k-points, spin-polarised): 2.3 min on 16 vCPUs (AMD EPYC).", "Together these used 91 vCPU-minutes."]}}